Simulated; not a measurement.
{"formula": "Mg5SeS4", "space_group": "I4/mmm", "property": "point defect", "of": {"defect": "S on Se's site"}, "method": {"name": "HSE06 supercell at one k-point, with the atoms held where r²SCAN left them after a search in PBEsol, and corrected for its size", "program": "VASP 6.6.1, with our DFT code for the band gap and the permittivities, and pydefect 0.10.1 for the correction", "known_error": "This sort of defect wasn't checked systematically, but donors' levels deeper than 0.1 eV were 0.3 eV from measured ones on average, and anion vacancies' 0.5 eV; it binds localised holes less deeply than our study in r²SCAN, by up to 2 eV in the widest gaps."}, "notes": ["Charges from +2 to −2 were calculated, in a supercell of 90 atoms whose images lie 11.2 Å apart. There, at one mean-value k-point, away from Γ, VASP relaxed 16 defect structures with PBEsol, and then, with r²SCAN, the best at each charge that the defect held. A relaxation stops, often at its first step in the second functional, once it is predicted to gain under 4 meV more in the first or 8 meV in the second, and that gain is counted. One that runs out of steps may have up to 50 meV left. The size correction (after Kumagai and Oba) uses a static permittivity of 15.5 to 15.9 by axis.", "An electron that might trap itself beside it wasn't sought. Only the nearest neighbours are listed, so longer bonds may be left out.", "The remaining notes are on the crystal's structure and ground state.", "The gap in r²SCAN is typically 20 to 30% too narrow, by our tests."], "caution": "Some of these results are doubtful; see the notes after them.", "structure": {"cell": {"a": 3.722, "c": 26.274}, "sites": [["Mg", "2a", 0, 0, 0], ["Mg", "4e", 0, 0, 0.2003], ["Mg", "4e", 0, 0, 0.3964], ["Se", "2b", 0, 0, 0.5], ["S", "4e", 0, 0, 0.1018], ["S", "4e", 0, 0, 0.2989]], "relaxed_in": "r²SCAN", "starting_structure": "a calculated one from the Alexandria database"}, "values": {"host_band_gap_eV": 3.51, "stable_charges": [0], "transition_levels": []}, "ground_state": {"method": "r²SCAN", "program": "our DFT code", "energy_above_hull_meV_per_atom": 13, "magnetic_order": "none"}, "notes_on_the_results": {"notes": ["VASP then ran HSE06 on three of the defect's structures and on the perfect cell, with the atoms held. Those are the states that were stable in r²SCAN or might become so, and the hybrid hasn't tested any other charge. The valence-band top is the perfect cell's highest level, moved by r²SCAN's step from its k-point to the true top, and the gap of 3.5 eV is HSE06's by our DFT code.", "The defect is neutral at every Fermi level, with no level found in the gap. No positive state was found to be stable in the gap (though the crossing (+2/0) lies only 0.09 eV inside the valence band). No negative state was found to be stable in the gap.", "Counting from the valence-band top, the study from r²SCAN's energies, in the same gap, has (+1/0) at 0.09 eV. That study's energy at a charge of +1 isn't plain r²SCAN's, whose self-interaction tends to spread a carrier. The trapped hole's energy is taken from its orbital, as calculated in the same structure without that carrier.", "At a charge of 0, it has 6 Mg at 2.57 to 2.67 Å, where Se had 6 Mg at 2.63 to 2.72 Å.", "In HSE06 some of the charge is in a band at a charge of +1, so that state is left out.", "HSE06 often makes so wide a gap too narrow, by a few tenths of an eV or, in the widest, by over 2 eV, so levels may lie further from one edge or both than is given, and one just inside the true gap may be missed."]}, "run_times": {"this_property": ["Our DFT code, r²SCAN single point (10 atoms, 49 k-points): 6 s on 4 vCPUs (AMD EPYC).", "Our DFT code, HSE06 single point with band energies (10 atoms, 25 k-points, bands at 4 k-points): 22 s on 16 vCPUs (AMD EPYC).", "Our DFT code, r²SCAN single point with band energies (10 atoms, 144 k-points, bands at 4 k-points): 6 s on 4 vCPUs (AMD EPYC).", "Our DFT code, r²SCAN DFPT Γ-point phonons, permittivity and Born charges with their ground state (10 atoms, 49 k-points, further k-points of its own for the field's response): 23 s on 16 vCPUs (Intel Xeon).", "pydefect, finite-size charge corrections, 22 runs: 2 to 7 s each on 4 vCPUs (AMD EPYC), summing to 69 s.", "Its runs, timed or not, include those on the perfect crystal, and the semilocal search for the defect's structures."]}}